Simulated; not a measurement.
{"formula": "TiV2Te6", "space_group": "C2/m", "property": "relaxed structure and formation energy", "method": {"name": "r²SCAN+rVV10", "program": "dft", "known_error": "On layered crystals in our tests, it missed measured formation enthalpies by 0.08 eV per atom and volumes by 1.9% on average. Its competing phases and elements may have used any of our builds. Put on one zero, their energies agreed within 0.13 meV per atom in nine of ten, but about one magnetic run in fifty ended in another state."}, "notes": ["A learned potential took the relaxation's first steps, and DFT finished it. No distortion of lower symmetry was looked for, except any that an order of spins or orbitals brings, so the crystal may be unstable against one.", "The values with spin–orbit coupling rest on a further run, with no atom moved and the spins started along c. All the others leave it out.", "The hull is built from a list of measured and predicted phases of these elements, in the same method. Most of those were relaxed by a learned potential and then loosely by DFT, which in a few left the potential's cell as it was.", "In our tests the cohesive energies of 22 transition metals missed by 0.4 eV per atom on average, and a compound carries its elements' errors in proportion.", "The states at the Fermi level are averaged over about 0.1 eV.", "A label such as Te1 counts that element's sites, in the structure's order.", "The formation energy is relative to ω-Ti (lower in r²SCAN+rVV10 than its usual form), bcc V and trigonal Te.", "r²SCAN+rVV10 can give a metal moments that are too large, or that the real one lacks, and can choose the wrong order."], "caution": "Some of these results are doubtful; see the notes after them.", "structure": {"cell": {"a": 14.551, "b": 3.678, "c": 9.233, "beta": 106.85}, "sites": [["Ti", "2a", 0, 0, 0], ["V", "4i", 0.3451, 0, 0.6832], ["Te", "4i", 0.0179, 0, 0.3077], ["Te", "4i", 0.2999, 0, 0.3706], ["Te", "4i", 0.3571, 0, 0.981]], "relaxed_in": "r²SCAN+rVV10", "before_relaxation": {"source": "a calculated one, made by putting other elements into a structure from the Materials Project or the Crystallography Open Database and relaxing it with the learned potential PET-OMat", "space_group": "C2/m", "cell": {"a": 14.884, "b": 3.659, "c": 9.337, "beta": 109.03}, "sites": [["Ti", "2a", 0, 0, 0], ["V", "4i", 0.3527, 0, 0.6949], ["Te", "4i", 0.0153, 0, 0.3065], ["Te", "4i", 0.2936, 0, 0.3783], ["Te", "4i", 0.3553, 0, 0.9788]]}}, "values": {"formation_energy_eV_per_atom": -0.574, "energy_above_hull_meV_per_atom": 67, "cohesive_energy_eV_per_atom": 3.89, "band_gap_eV": 0.0, "states_at_fermi_level_per_eV_per_atom": 0.44, "unenhanced_sommerfeld_coefficient_mJ_per_K2_per_mol_of_atoms": 1.04, "density_g_per_cm3": 6.43, "volume_Å3_per_atom": 26.28, "magnetic_order": "ferromagnetic", "kind_of_order_is_decided_in_this_method": false, "net_moment_μB_per_formula_unit": 3.16, "formation_energy_with_spin_orbit_eV_per_atom": -0.573, "band_gap_with_spin_orbit_eV": 0.0, "states_at_fermi_level_with_spin_orbit_per_eV_per_atom": 0.47, "dimensions_of_bonding": 2, "is_polar": false, "nearest_neighbours_Å": {"V–Te": 2.7, "Ti–Te": 2.74}, "neighbours": {"Ti": "6 Te (4 at 2.74 and 2 at 2.78 Å) [TiTe₆ octahedron, angles 84 to 96°]", "V": "6 Te (3 at 2.70, 2 at 2.73 and 1 at 2.77 Å) [VTe₆ octahedron, angles 83 to 98°]", "Te1": "2 V at 2.70 Å and 1 Ti at 2.78 Å", "Te2": "3 V (2 at 2.73 and 1 at 2.77 Å)", "Te3": "1 V at 2.70 Å and 2 Ti at 2.74 Å"}, "shortest_distances_of_other_pairs_Å": {"Ti–V": 3.63, "Ti–Ti": 3.68, "V–V": 3.68}, "lowest_mixture_of_other_formulas": [{"formula": "VTe2", "space_group": "Pa-3", "share_of_atoms": 0.667, "formation_energy_eV_per_atom": -0.547, "structure_is_by_analogy": true}, {"formula": "TiTe2", "space_group": "P-3m1", "share_of_atoms": 0.333, "formation_energy_eV_per_atom": -0.83, "structure_is_from": "the Materials Project"}], "energy_above_that_mixture_meV_per_atom": 67}, "notes_on_the_results": {"notes": ["Through its 6 Te, Ti shares edges with 2 Ti and 4 V. Through its 6 Te, V shares edges with 2 Ti and 4 V.", "The strongest bonds, judged by their lengths, form layers, and the shortest contact between those is Te–Te at 3.72 Å.", "Another structure of this formula, one from Alexandria in space group C2/m too, lies 5 meV per atom above the crystal, which counts as a tie, and its volume is about 4% larger.", "The magnetic order is undecided, since the lowest states are too close to rank with confidence."]}, "run_times": {"relaxation_and_ground_state": ["The learned potential PET-OMat, first guess at the structure, which DFT may not use (9 atoms): 9 s on 4 vCPUs (AMD EPYC).", "r²SCAN+rVV10 single point (9 atoms, 60 k-points, spin-polarised): 17 s on 4 vCPUs (AMD EPYC).", "r²SCAN+rVV10 single point, 25 runs (light settings): from 8 s (9 atoms, 225 k-points) to 79 s (36 atoms, 72 k-points, spin-polarised) on 16 vCPUs (AMD EPYC), summing to 10 min.", "r²SCAN+rVV10 relaxation, 7 runs (spin-polarised): from 32 s (9 atoms, 180 k-points, 7 steps) to 1.7 min (18 atoms, 240 k-points, 4 steps) on 16 vCPUs (AMD EPYC), summing to 7.8 min.", "r²SCAN+rVV10 single point with band energies (9 atoms, 480 k-points, bands at 282 k-points, spin-polarised): 41 s on 16 vCPUs (AMD EPYC).", "r²SCAN+rVV10 single point with density of states (9 atoms, 96 k-points, 768-point k-mesh for the density of states, spin-polarised): 27 s on 16 vCPUs (AMD EPYC).", "r²SCAN+rVV10+SOC single point with density of states (9 atoms, 96 k-points, 768-point k-mesh for the density of states): 4.9 min on 16 vCPUs (AMD EPYC).", "Together these used 6.4 vCPU-hours."]}}